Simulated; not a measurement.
{"material": "Ir(001) on SnO₂(101) (rutile structure)", "family": "metal films on oxides and halides", "design": {"metal": "Ir(001)", "substrate": "SnO2(101)"}, "interface": "Ir(001) on SnO₂(101) (rutile structure)", "metal_structure": "fcc", "model": "A clean film on a clean face, at 0 K. It is strained to a common cell with at least six of its atoms to a layer, and never to a smaller one or a multiple of that, even where the two lattices match, so it usually meets the face at many different sites. The work of adhesion is the work to part them, or twice the metal's surface energy if that is less. The contact angle follows from it by the Young–Dupré equation.", "method": "r²SCAN+rVV10 with PAW at 450 eV, in the DFT code. The learned potential PET-MAD searched for the face's reconstruction and the film's placing, and DFT relaxed the lowest that it found, with the ceramic's lower half held and the film's outer layers rigid. There is no dipole correction. Each material's crystal and surface energy, and an insulator's band edges, were calculated once beforehand, and aren't among this design's timed runs.", "check_against_measurements": {"summary": "The work of adhesion was compared with published wetting, mostly read at second hand (Harding 1970, Ogino 1973, Li 1992, Gladkikh 2015, and others). Nearly all is of liquid drops, whose works were divided by 0.78, the median ratio of the liquids' measured tensions to the calculated surface energies. On 46 pairs, changes were 0.73 J/m² off, against 0.84 for predicting none, but changes of substrate alone were no better than predicting none, and Fe, Co and Ni on silica came out about 1 J/m² too low. So the least change is supported only for a change of metal. A single contact angle, fitted to all pairs, does better, at 0.60. Pairs that reacted in the laboratory were left out, though some are allowed here, such as Ti on MgO. The angle was not scored, and the height and the barrier are unchecked. Three pairs that were found later, on Y₂O₃ and BaTiO₃, were missed by 0.4 to 0.6 J/m², and leave those figures nearly as they are. Only 16 of the listed crystals were compared, so the rest are unchecked, as are films of Sb, Bi and compounds.", "properties": {"work of adhesion": {"bar": "missed, with an error in a change of 0.73 J/m² where at most 0.45 was allowed, and 73% of signs right where 80% were needed", "least_change_taken_as_resolved": "0.8 J/m²"}}, "failed": {"a work of adhesion's change between two substrates": "an error in a change of 0.68 J/m², against a bar of 0.45 and 0.60 for predicting no change"}}, "known_limit": "The work to part is the strained film's, while the metal's surface energy is the unstrained one. The contact angle, the cap on the work of adhesion and any interface energy therefore mix the two, and may be biased where the strain changes the film's area by over 5%, as it does in this cell. The size of that bias wasn't calculated.", "warnings": ["A barrier below about 1 eV may be no barrier at all, since r²SCAN's Fermi level stops near its own conduction edge, which lies up to 0.8 eV below HSE06's."], "work_of_adhesion_J_per_m2": 2.9, "work_to_part_J_per_m2": 2.9, "work_to_part_before_sides_relax_J_per_m2": 3.95, "work_to_part_by_PET_MAD_J_per_m2": 2.13, "given_back_as_sides_relax_J_per_m2": {"film": 0.14, "ceramic": 0.91}, "contact_angle_degrees": 101, "metal_surface_energy_J_per_m2": 3.55, "ceramic_surface_energy_mean_of_both_faces_J_per_m2": 1.94, "first_layer_above_highest_ceramic_atom_angstrom": 1.54, "first_layer_to_nearest_ceramic_atom": {"Ir–O": {"least_angstrom": 2.0, "mean_angstrom": 2.28, "film_atoms": 10, "film_atoms_near_the_least": 8, "near_means_within_angstrom": 0.35}, "Ir–Sn": {"least_angstrom": 2.64, "mean_angstrom": 2.88, "film_atoms": 10, "film_atoms_near_the_least": 6, "near_means_within_angstrom": 0.35}}, "in_the_top_angstrom_of_a_cell_of_the_bare_face": "2 O and 2 Sn", "area_angstrom2": 81.5, "film_principal_strains": [0.0553, 0.0503], "angle_as_laid_between_film_shortest_in_plane_bond_and_face_shortest_repeat_degrees": 0.0, "k_mesh": [5, 2, 1], "electron_barrier_with_HSE06_edges_eV": 0.41, "ceramic_HSE06_gap_on_its_mesh_eV": 2.92, "barrier_range_over_the_middle_atoms_eV": 0.49, "barrier_definition": "The bulk's HSE06 conduction edge, lined up on the electrostatic potential at the slab's middle atoms, less the slab's r²SCAN+rVV10 Fermi level. The range is the span of those atoms' line-ups. That span is between single sites of a thin, relaxed slab, and isn't the mean's error. In 173 test designs the innermost atoms alone moved the mean by at most about 0.25 eV.", "bulk_HSE06_and_r2SCAN_edges_seconds_on_16_CPUs": 33, "structure_relaxed_by_PET_MAD": {"cell_angstrom": [[-5.723, 0.0, 0.0], [0.0, -14.238, 0.0], [0.0, 0.0, 27.903]], "elements": ["O", "O", "O", "O", "O", "O", "Sn", "Sn", "Sn", "Sn", "Sn", "Sn", "O", "O", "O", "O", "O", "O", "O", "O", "O", "O", "O", "O", "Sn", "Sn", "Sn", "Sn", "Sn", "Sn", "O", "O", "O", "O", "O", "O", "O", "O", "O", "O", "O", "O", "Sn", "Sn", "Sn", "Sn", "Sn", "Sn", "O", "O", "O", "O", "O", "O", "O", "O", "O", "O", "O", "O", "Sn", "Sn", "Sn", "Sn", "Sn", "Sn", "O", "O", "O", "O", "O", "O", "Ir", "Ir", "Ir", "Ir", "Ir", "Ir", "Ir", "Ir", "Ir", "Ir", "Ir", "Ir", "Ir", "Ir", "Ir", "Ir", "Ir", "Ir", "Ir", "Ir", "Ir", "Ir", "Ir", "Ir", "Ir", "Ir", "Ir", "Ir", "Ir", "Ir", "Ir", "Ir", "Ir", "Ir", "Ir", "Ir", "Ir", "Ir", "Ir", "Ir"], "positions_angstrom": [[-4.739, -6.24, 5.5], [-4.739, -1.494, 5.5], [-4.739, -10.986, 5.5], [-1.878, -5.627, 5.5], [-1.878, -0.881, 5.5], [-1.878, -10.373, 5.5], [-0.64, -6.936, 6.372], [-0.64, -2.191, 6.372], [-0.64, -11.682, 6.372], [-3.501, -9.676, 6.372], [-3.501, -4.93, 6.372], [-3.501, -0.184, 6.372], [-2.35, -8.028, 7.063], [-2.35, -3.282, 7.063], [-2.35, -12.774, 7.063], [-5.211, -8.584, 7.063], [-5.211, -3.838, 7.063], [-5.211, -13.33, 7.063], [-0.832, -6.2, 8.25], [-0.832, -1.454, 8.25], [-0.832, -10.946, 8.25], [-3.694, -5.666, 8.251], [-3.694, -0.92, 8.251], [-3.694, -10.412, 8.251], [-2.504, -7.165, 8.975], [-2.504, -2.419, 8.975], [-2.504, -11.911, 8.975], [-5.366, -9.447, 8.975], [-5.366, -4.701, 8.975], [-5.366, -14.193, 8.975], [-1.295, -8.57, 9.797], [-1.295, -3.824, 9.797], [-1.295, -13.316, 9.797], [-4.156, -8.041, 9.797], [-4.156, -3.295, 9.797], [-4.156, -12.787, 9.797], [-5.463, -5.617, 10.854], [-5.454, -0.877, 10.864], [-5.464, -10.357, 10.856], [-2.603, -6.252, 10.855], [-2.593, -1.494, 10.863], [-2.602, -10.992, 10.854], [-4.292, -7.129, 11.645], [-4.284, -2.399, 11.634], [-4.307, -11.86, 11.633], [-1.432, -9.481, 11.646], [-1.446, -4.749, 11.633], [-1.422, 0.027, 11.634], [-0.265, -7.967, 12.476], [-0.257, -3.262, 12.482], [-0.265, -12.718, 12.484], [-3.124, -8.64, 12.479], [-3.125, -3.89, 12.486], [-3.116, -13.346, 12.485], [-4.35, -6.203, 13.497], [-4.363, -1.569, 13.508], [-4.346, -11.032, 13.512], [-1.481, -5.572, 13.513], [-1.5, -0.804, 13.507], [-1.489, -10.405, 13.497], [-0.33, -7.018, 14.334], [-0.408, -2.309, 14.282], [-0.323, -11.809, 14.385], [-3.19, -9.591, 14.337], [-3.183, -4.799, 14.387], [-3.269, -14.302, 14.282], [-2.106, -7.922, 14.986], [-2.278, -2.972, 14.914], [-2.2, -12.541, 15.328], [-4.966, -8.685, 14.987], [-5.056, -4.064, 15.325], [-5.138, -13.635, 14.912], [-5.225, -22.594, 16.946], [-5.319, -19.87, 16.681], [-5.243, -16.749, 16.77], [-5.243, -13.986, 16.882], [-5.31, -25.388, 16.918], [-8.086, -22.483, 16.946], [-8.171, -19.696, 16.918], [-8.108, -16.855, 16.883], [-8.104, -14.095, 16.77], [-8.183, -25.211, 16.683], [-6.747, -24.003, 18.644], [-6.61, -21.075, 18.65], [-6.678, -18.279, 18.637], [-6.666, -15.418, 18.619], [-6.708, -12.576, 18.648], [-3.751, -24.005, 18.649], [-3.887, -21.079, 18.646], [-3.845, -18.267, 18.652], [-3.806, -15.424, 18.619], [-3.818, -12.566, 18.638], [-5.26, -22.54, 20.486], [-5.26, -19.693, 20.486], [-5.26, -16.845, 20.486], [-5.26, -13.998, 20.486], [-5.26, -25.388, 20.486], [-8.121, -22.54, 20.486], [-8.121, -19.693, 20.486], [-8.121, -16.845, 20.486], [-8.121, -13.998, 20.486], [-8.121, -25.388, 20.486], [-6.691, -23.964, 22.404], [-6.691, -21.117, 22.404], [-6.691, -18.269, 22.404], [-6.691, -15.422, 22.404], [-6.691, -12.574, 22.404], [-3.829, -23.964, 22.404], [-3.829, -21.117, 22.404], [-3.829, -18.269, 22.404], [-3.829, -15.422, 22.404], [-3.829, -12.574, 22.404]]}, "structure_relaxed_by_DFT": {"cell_angstrom": [[-5.723, 0.0, 0.0], [0.0, -14.238, 0.0], [0.0, 0.0, 27.903]], "elements": ["O", "O", "O", "O", "O", "O", "Sn", "Sn", "Sn", "Sn", "Sn", "Sn", "O", "O", "O", "O", "O", "O", "O", "O", "O", "O", "O", "O", "Sn", "Sn", "Sn", "Sn", "Sn", "Sn", "O", "O", "O", "O", "O", "O", "O", "O", "O", "O", "O", "O", "Sn", "Sn", "Sn", "Sn", "Sn", "Sn", "O", "O", "O", "O", "O", "O", "O", "O", "O", "O", "O", "O", "Sn", "Sn", "Sn", "Sn", "Sn", "Sn", "O", "O", "O", "O", "O", "O", "Ir", "Ir", "Ir", "Ir", "Ir", "Ir", "Ir", "Ir", "Ir", "Ir", "Ir", "Ir", "Ir", "Ir", "Ir", "Ir", "Ir", "Ir", "Ir", "Ir", "Ir", "Ir", "Ir", "Ir", "Ir", "Ir", "Ir", "Ir", "Ir", "Ir", "Ir", "Ir", "Ir", "Ir", "Ir", "Ir", "Ir", "Ir", "Ir", "Ir"], "positions_angstrom": [[-4.739, -6.24, 5.5], [-4.739, -1.494, 5.5], [-4.739, -10.986, 5.5], [-1.878, -5.627, 5.5], [-1.878, -0.881, 5.5], [-1.878, -10.373, 5.5], [-0.64, -6.936, 6.372], [-0.64, -2.191, 6.372], [-0.64, -11.682, 6.372], [-3.501, -9.676, 6.372], [-3.501, -4.93, 6.372], [-3.501, -0.184, 6.372], [-2.35, -8.028, 7.063], [-2.35, -3.282, 7.063], [-2.35, -12.774, 7.063], [-5.211, -8.584, 7.063], [-5.211, -3.838, 7.063], [-5.211, -13.33, 7.063], [-0.832, -6.2, 8.25], [-0.832, -1.454, 8.25], [-0.832, -10.946, 8.25], [-3.694, -5.666, 8.251], [-3.694, -0.92, 8.251], [-3.694, -10.412, 8.251], [-2.504, -7.165, 8.975], [-2.504, -2.419, 8.975], [-2.504, -11.911, 8.975], [-5.366, -9.447, 8.975], [-5.366, -4.701, 8.975], [-5.366, -14.193, 8.975], [-1.295, -8.57, 9.797], [-1.295, -3.824, 9.797], [-1.295, -13.316, 9.797], [-4.156, -8.041, 9.797], [-4.156, -3.295, 9.797], [-4.156, -12.787, 9.797], [-5.463, -5.627, 10.834], [-5.452, -0.888, 10.844], [-5.464, -10.365, 10.837], [-2.603, -6.247, 10.837], [-2.591, -1.486, 10.844], [-2.602, -10.985, 10.834], [-4.286, -7.131, 11.648], [-4.273, -2.399, 11.636], [-4.301, -11.857, 11.635], [-1.425, -9.481, 11.648], [-1.44, -4.756, 11.635], [-1.412, 0.024, 11.636], [-0.268, -7.964, 12.454], [-0.258, -3.258, 12.456], [-0.268, -12.715, 12.458], [-3.129, -8.649, 12.454], [-3.129, -3.898, 12.458], [-3.119, -13.354, 12.457], [-4.359, -6.194, 13.47], [-4.362, -1.565, 13.492], [-4.35, -11.032, 13.495], [-1.489, -5.581, 13.494], [-1.501, -0.811, 13.492], [-1.498, -10.418, 13.471], [-0.328, -7.007, 14.33], [-0.408, -2.316, 14.267], [-0.328, -11.805, 14.385], [-3.189, -9.606, 14.33], [-3.188, -4.808, 14.385], [-3.269, -14.297, 14.268], [-2.105, -7.923, 14.93], [-2.276, -2.987, 14.854], [-2.214, -12.584, 15.257], [-4.966, -8.691, 14.93], [-5.075, -4.029, 15.256], [-5.138, -13.628, 14.854], [-5.229, -22.61, 16.883], [-5.292, -19.851, 16.655], [-5.234, -16.749, 16.745], [-5.23, -13.986, 16.816], [-5.293, -25.373, 16.887], [-8.09, -22.48, 16.882], [-8.155, -19.718, 16.887], [-8.091, -16.865, 16.816], [-8.096, -14.102, 16.745], [-8.154, -25.239, 16.654], [-6.766, -24.01, 18.559], [-6.59, -21.089, 18.564], [-6.688, -18.269, 18.553], [-6.656, -15.416, 18.533], [-6.705, -12.579, 18.567], [-3.728, -24.0, 18.563], [-3.905, -21.08, 18.56], [-3.843, -18.272, 18.566], [-3.796, -15.435, 18.533], [-3.826, -12.583, 18.554], [-5.252, -22.544, 20.398], [-5.252, -19.697, 20.398], [-5.252, -16.849, 20.398], [-5.252, -14.001, 20.398], [-5.252, -25.392, 20.398], [-8.113, -22.544, 20.398], [-8.113, -19.697, 20.398], [-8.113, -16.849, 20.398], [-8.113, -14.001, 20.398], [-8.113, -25.392, 20.398], [-6.683, -23.968, 22.315], [-6.683, -21.12, 22.315], [-6.683, -18.273, 22.315], [-6.683, -15.425, 22.315], [-6.683, -12.578, 22.315], [-3.821, -23.968, 22.315], [-3.821, -21.12, 22.315], [-3.821, -18.273, 22.315], [-3.821, -15.425, 22.315], [-3.821, -12.578, 22.315]]}, "run_times": ["search of a film's placings with PET-MAD (112 atoms): 127 s on 16 vCPUs (AMD EPYC).", "r²SCAN+rVV10 relaxation of a slab, 5 runs (40 to 112 atoms): 33 to 308 s each on 16 vCPUs (AMD EPYC).", "r²SCAN+rVV10 levels of a slab (112 atoms): 70 s on 16 vCPUs (AMD EPYC)."]}